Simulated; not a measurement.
{"formula": "RbAgF4", "space_group": "I4/mcm", "property": "spin–orbit splittings at the band edges", "method": {"name": "r²SCAN with spin–orbit coupling", "program": "dft", "known_error": "In our tests on 11 semiconductors with no atom heavier than tellurium, r²SCAN's split-off energies were typically 5% under the measured ones (in Carrier and Wei, arXiv:cond-mat/0403409), while its gaps are usually too narrow, and its spin splittings have had only one test against measurement (Sakano et al., arXiv:1205.3005)."}, "notes": ["The bands, and so the gap, were made self-consistent with spin–orbit coupling, with no atom moved.", "The crystal has an inversion, which with time reversal keeps every level twofold, so no band's spins are split.", "Coordinates of k are in the reciprocal axes of the conventional cell.", "The remaining notes are on the crystal's structure and ground state.", "In our tests on oxides and fluorides of Cu or Ag that is beyond divalent, the gap in r²SCAN was typically 45 to 65% narrower than HSE06's, which may itself be too wide."], "values": {"r²SCAN_gap_without_the_coupling_eV": 2.33, "r²SCAN_gap_with_the_coupling_eV": 2.3, "valence_top_at": "zone-boundary point k = (0, 0, 1)", "conduction_bottom_at": "zone-boundary point k = (0.5, 0.5, 0)", "valence_spin_splitting_meV": 0, "valence_spin_splitting_coefficient_α_eV_Å": 0, "conduction_spin_splitting_meV": 0, "conduction_spin_splitting_coefficient_α_eV_Å": 0}, "structure": {"cell": {"a": 5.984, "c": 12.238}, "sites": [["Rb", "4a", 0, 0, 0.25], ["Ag", "4d", 0, 0.5, 0], ["F", "16l", 0.1626, 0.6626, 0.1094]], "relaxed_in": "r²SCAN", "starting_structure": "a calculated one, made by putting other elements into a structure from the Materials Project or the Crystallography Open Database and relaxing it with the learned potential PET-OMat"}, "ground_state": {"method": "r²SCAN", "program": "dft", "energy_above_hull_meV_per_atom": 9, "magnetic_order": "none"}, "notes_on_the_results": {"notes": ["Without the coupling, neither edge is a threefold level that lies clear of the other bands, so no split-off energy is given.", "The remaining notes are on the crystal's structure and ground state.", "The crystal lies 9 meV per atom above another structure of this formula, one built by analogy with a form of RbMnF₄, in space group P2_1/c."]}, "run_times": {"this_property": ["r²SCAN+SOC single point with band energies (12 atoms, 75 k-points, with a search for the band edges over many further k-points): 11 s on 16 vCPUs (AMD EPYC)."]}}